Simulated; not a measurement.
{"formula": "C18H20N2NiO4", "space_group": "P-1", "property": "electric field gradients and quadrupole couplings", "method": {"name": "r²SCAN+rVV10", "program": "our DFT code", "known_error": "In our tests on 74 crystals, 83 quadrupole couplings of various elements lay typically 10% from the measured ones, and within 25% four times in five, though small ones can be far off."}, "notes": ["The gradients are for atoms at rest. Vzz is the tensor's principal value of largest size. A coupling is the size of eQVzz/h, for the isotope's tabulated quadrupole moment Q (Stone, IAEA, INDC(NDS)-0833, 2021). A site's number counts its element's sites in the structure's order.", "The gradient at Ni is less sure than the known error says. In our repeats of gradients over 0.3 × 10²¹ V/m² that passed our other checks, our DFT code's and VASP's sizes differed by over a quarter at 17 of 48 sites of Ni and 12 of 44 of Ir, against 4% of all others.", "Our tests had no ²H, and no ¹⁴N in a molecule. Where water or a CH₃, NH₃ or NH₄ group turns, a measured coupling is an average, and can be far smaller."], "caution": "Some of these results are doubtful; see the notes after them.", "values": {"sites": {"N": {"Vzz_1e21_V_per_m2": 8.8, "asymmetry": 0.3, "Vzz_axis": "towards a neighbouring O", "isotope": "14N", "quadrupole_coupling_size_MHz": 4.35, "highest_NQR_line_MHz": 3.59}, "H1": {"Vzz_1e21_V_per_m2": 2.82, "asymmetry": 0.04, "isotope": "2H", "quadrupole_coupling_size_MHz": 0.195, "highest_NQR_line_MHz": 0.148}, "H2": {"Vzz_1e21_V_per_m2": 2.73, "asymmetry": 0.27, "isotope": "2H", "quadrupole_coupling_size_MHz": 0.189, "highest_NQR_line_MHz": 0.154}, "H3": {"Vzz_1e21_V_per_m2": 2.8, "asymmetry": 0.03, "isotope": "2H", "quadrupole_coupling_size_MHz": 0.193, "highest_NQR_line_MHz": 0.146}, "H4": {"Vzz_1e21_V_per_m2": 2.7, "asymmetry": 0.03, "isotope": "2H", "quadrupole_coupling_size_MHz": 0.187, "highest_NQR_line_MHz": 0.141}, "H5": {"Vzz_1e21_V_per_m2": 2.91, "asymmetry": 0.08, "isotope": "2H", "quadrupole_coupling_size_MHz": 0.201, "highest_NQR_line_MHz": 0.155}, "H6": {"Vzz_1e21_V_per_m2": 2.8, "asymmetry": 0.03, "isotope": "2H", "quadrupole_coupling_size_MHz": 0.194, "highest_NQR_line_MHz": 0.147}, "H7": {"Vzz_1e21_V_per_m2": 2.85, "asymmetry": 0.08, "isotope": "2H", "quadrupole_coupling_size_MHz": 0.197, "highest_NQR_line_MHz": 0.152}, "H8": {"Vzz_1e21_V_per_m2": 2.89, "asymmetry": 0.07, "isotope": "2H", "quadrupole_coupling_size_MHz": 0.2, "highest_NQR_line_MHz": 0.153}, "H9": {"Vzz_1e21_V_per_m2": 2.72, "asymmetry": 0.03, "isotope": "2H", "quadrupole_coupling_size_MHz": 0.188, "highest_NQR_line_MHz": 0.142}, "H10": {"Vzz_1e21_V_per_m2": 2.86, "asymmetry": 0.03, "isotope": "2H", "quadrupole_coupling_size_MHz": 0.198, "highest_NQR_line_MHz": 0.15}, "Ni": {"Vzz_1e21_V_per_m2": -20.1, "asymmetry": 0.3, "isotope": "61Ni", "quadrupole_coupling_size_MHz": 78.8, "highest_NQR_line_MHz": 40.0}, "C1": {"Vzz_1e21_V_per_m2": 0.63, "asymmetry": 0.08}, "C2": {"Vzz_1e21_V_per_m2": 2.23, "asymmetry": 0.41}, "C3": {"Vzz_1e21_V_per_m2": -3.11, "asymmetry": 0.27}, "C4": {"Vzz_1e21_V_per_m2": 2.7, "asymmetry": 0.27}, "C5": {"Vzz_1e21_V_per_m2": 3.05, "asymmetry": 0.16}, "C6": {"Vzz_1e21_V_per_m2": 2.52, "asymmetry": 0.7}, "C7": {"Vzz_1e21_V_per_m2": 1.86, "asymmetry": 0.46}, "C8": {"Vzz_1e21_V_per_m2": -1.17, "asymmetry": 0.82}, "C9": {"Vzz_1e21_V_per_m2": 1.26, "asymmetry": 0.72}, "O1": {"Vzz_1e21_V_per_m2": 12.7, "asymmetry": 0.19, "isotope": "17O", "quadrupole_coupling_size_MHz": 7.84, "highest_NQR_line_MHz": 2.34}, "O2": {"Vzz_1e21_V_per_m2": 21.6, "asymmetry": 0.66, "isotope": "17O", "quadrupole_coupling_size_MHz": 13.4, "highest_NQR_line_MHz": 3.74}}}, "structure": {"cell": {"a": 6.191, "b": 7.85, "c": 8.48, "alpha": 72.81, "beta": 80.21, "gamma": 85.88}, "sites": [["N", "2i", 0.2089, 0.9093, 0.8563], ["H", "2i", 0.0149, 0.5353, 0.3467], ["H", "2i", 0.0274, 1.0172, 0.7018], ["H", "2i", 0.0684, 0.5642, 0.1298], ["H", "2i", 0.0799, 0.6222, 0.7358], ["H", "2i", 0.2387, 0.3529, 1.0363], ["H", "2i", 0.2842, 0.1836, 0.2592], ["H", "2i", 0.3099, 0.7985, 0.4429], ["H", "2i", 0.3371, 0.367, 0.524], ["H", "2i", 0.458, 0.3558, 0.2512], ["H", "2i", 0.5022, 0.8633, 0.6188], ["Ni", "1a", 0, 0, 0], ["C", "2i", 0.0542, 0.4797, 0.7584], ["C", "2i", 0.2639, 0.3733, 0.7789], ["C", "2i", 0.3345, 0.8184, 0.1835], ["C", "2i", 0.3384, 0.319, 0.9317], ["C", "2i", 0.3928, 0.3282, 0.6444], ["C", "2i", 0.3974, 0.8285, 0.88], ["C", "2i", 0.4102, 0.7642, 0.3381], ["C", "2i", 0.4628, 0.7765, 0.0442], ["C", "2i", 0.4524, 0.2135, 0.2622], ["O", "2i", 0.1466, 0.9081, 0.1758], ["O", "2i", 0.1641, 0.9426, 0.6953]], "relaxed_in": "r²SCAN+rVV10", "starting_structure": "a measured one from the Crystallography Open Database"}, "ground_state": {"method": "r²SCAN+rVV10", "program": "our DFT code", "energy_above_hull_meV_per_atom": 212, "magnetic_order": "none"}, "notes_on_the_results": {"notes": ["By Löwdin's projections, N's p orbital along the axis of Vzz holds 0.95 electrons, and the two across it 1.39 each on average. These counts move charge from anions to cations, so they compare only between sites with like neighbours, and to about 0.03 electron. In our tests such counts followed large changes of a gradient, but not always those of about 10%.", "Where the asymmetry is near 1, Vzz's sign and axis say little.", "The remaining notes are on the crystal's structure and ground state.", "Its volume ends 7% smaller than in the measured structure from which it began. The calculation leaves out thermal and zero-point expansion.", "In our tests on crystals of molecules, so narrow a gap in r²SCAN+rVV10 was typically 40 to 50% narrower than HSE06's."]}, "run_times": {"this_property": ["Our DFT code, r²SCAN+rVV10 single point with electric field gradients (45 atoms, 112 k-points): 18 s on 16 vCPUs (AMD EPYC).", "Our DFT code, r²SCAN+rVV10 single point (45 atoms, 112 k-points): 37 s on 16 vCPUs (AMD EPYC).", "Together these used 15 vCPU-minutes."]}}